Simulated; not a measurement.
{"formula": "Nb2Te3", "space_group": "P2_1/m", "property": "plasma frequency and Fermi velocity", "method": {"name": "r²SCAN", "program": "The DFT code and BoltzTraP2 26.3.1", "known_error": "In our tests on 28 metals, its plasma frequencies missed the measured ones by 13% in the median and were mostly too high, most of all in the magnets Fe and FeSn, at 1.7 and 2.6 times the measured."}, "notes": ["BoltzTraP2 interpolated the bands from 4607 irreducible k-points. The sums over the Fermi surface are at 300 K, without spin–orbit coupling. The plasma frequency is Drude's, unscreened. All electrons are taken to have one mean free path λ, which isn't calculated. Correlations that make electrons heavier are left out."], "values": {"plasma_frequency_eV": 1.51, "rms_fermi_velocity_1e5_m_per_s": 2.33, "resistivity_times_mean_free_path_1e-16_ohm_m2": 56.0, "lowest_plasma_frequency_eV": 1.01, "highest_plasma_frequency_eV": 1.92, "resistivity_times_mean_free_path_along_best_axis_1e-16_ohm_m2": 36.7, "resistivity_times_mean_free_path_along_worst_axis_1e-16_ohm_m2": 96.0}, "structure": {"cell": {"a": 7.167, "b": 3.686, "c": 9.93, "beta": 105.69}, "sites": [["Nb", "2e", 0.1144, 0.25, 0.1332], ["Nb", "2e", 0.3287, 0.25, 0.4975], ["Te", "2e", 0.5241, 0.25, 0.2948], ["Te", "2e", 0.7283, 0.25, 0.0127], ["Te", "2e", 0.9668, 0.25, 0.6591]], "relaxed_in": "r²SCAN", "starting_structure": "a calculated one from the Alexandria database"}, "ground_state": {"method": "r²SCAN", "program": "dft", "energy_above_hull_meV_per_atom": 32, "magnetic_order": "none"}, "notes_on_the_results": {"notes": ["The plasma frequency is 1.92 eV along b, 1.47 at 16° from the normal to the ab plane and 1.01 at 16° from a, with a root mean square of 1.51. On their own k-mesh, these sums have 0.41 states per eV and atom at the Fermi level.", "The resistivity times λ is 36.7 × 10⁻¹⁶ Ω m² along b, 62.8 at 18° from the normal to the ab plane and 96.0 at 18° from a, with a harmonic mean of 56.0."]}, "run_times": {"this_property": ["r²SCAN single point with band energies, 12 runs (10 atoms, 168 k-points): from 11 s (bands at 95 k-points) to 60 s (bands at 1,535 k-points) on 16 vCPUs (AMD EPYC), summing to 6.5 min.", "BoltzTraP2, band interpolation and Boltzmann transport, 4 runs (10 atoms, 6 bands): from 5 s (95 irreducible k-points) to 21 s (1,660 irreducible k-points) on 4 vCPUs (AMD EPYC), summing to 36 s.", "BoltzTraP2, band interpolation and Boltzmann transport (10 atoms, 6 bands, 4,607 irreducible k-points): 50 s on 32 vCPUs (Intel Xeon).", "Together these used 2.2 vCPU-hours."]}}